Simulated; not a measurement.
{"formula": "Sb2TeSe2", "space_group": "R3m", "property": "phonon-limited carrier mobility", "of": {"carriers": "holes"}, "method": {"name": "Iterated Boltzmann equation with all phonons and electron–phonon matrix elements in PBEsol at the structure given, dipoles and quadrupoles included, on bands that our own script fitted to HSE06's, with spin–orbit coupling in the bands but not in the permittivities", "program": "ABINIT 10.8.3, and our DFT code for HSE06's bands", "known_error": "It leaves out defects, dopants, polarons and two-phonon scattering, and our tests, in which ten mobilities came out 0.7 to 3.2 times those measured, had no run so far from convergence. None of those ten was across layers, where GaSe's electrons got 5 to 6.5 times their measured mobility."}, "notes": ["The conductivity mass is the harmonic mean over three axes.", "Values without an axis are means over directions.", "The remaining notes are on the crystal's structure and ground state.", "The ground state's two gaps alone don't show whether spin–orbit coupling has inverted the bands.", "Without spin–orbit coupling, a narrow gap in r²SCAN+rVV10 of a compound of Sb, Te, Hg or Tl can be too wide as well as too narrow.", "With spin–orbit coupling a gap in r²SCAN+rVV10 is usually too narrow, unless the bands are inverted, so it needn't be nearer the real one than the gap without."], "caution": "Some of these results are doubtful; see the notes after them.", "values": {"drift_mobility_300K_cm2_per_V_s": 450, "drift_mobility_by_axis_300K_cm2_per_V_s": {"a": 500, "c": 340}, "weighted_mobility_300K_cm2_per_V_s": 120, "diffusion_coefficient_300K_cm2_per_s": 12, "momentum_relaxation_time_300K_fs": 58, "acoustic_branches_share_of_resistance_to_nearest_5_percent": null, "conductivity_mass_300K_in_electron_masses": 0.23, "conductivity_mass_by_axis_300K_in_electron_masses": {"a": 0.2, "c": 0.31}, "density_of_states_mass_of_all_valleys_300K_in_electron_masses": 0.41, "effective_density_of_states_300K_1e19_per_cm3": 0.65, "modelled_seebeck_coefficient_at_1e18_per_cm3_300K_microvolt_per_K": 310, "modelled_highest_power_factor_300K_microwatt_per_cm_K2": 9.8, "electronic_permittivity": 26.2, "static_permittivity": 87.7, "highest_phonon_energy_meV": 24}, "structure": {"cell": {"a": 4.116, "c": 29.681}, "sites": [["Sb", "3a", 0, 0, 0], ["Sb", "3a", 0, 0, 0.2097], ["Te", "3a", 0, 0, 0.3928], ["Se", "3a", 0, 0, 0.6041], ["Se", "3a", 0, 0, 0.8258]], "relaxed_in": "r²SCAN+rVV10", "starting_structure": "a calculated one from the Materials Project"}, "ground_state": {"method": "r²SCAN+rVV10", "program": "our DFT code", "energy_above_hull_meV_per_atom": 9, "magnetic_order": "none"}, "notes_on_the_results": {"notes": ["The mobility isn't shown to be converged with the carriers' mesh of wavevectors.", "Its two meshes differ by a factor of 1.5 or more, so the mobility and what follows from it may be far off.", "The power factor isn't converged with the carriers' mesh of wavevectors.", "Of the holes, 95% lie in six valleys near k = (0, 0.06, 0.5) in the cell's reciprocal vectors and 5% in six valleys near k = (0.25, 0, 1.05) in the cell's reciprocal vectors (31 meV further from the gap). HSE06 can misplace one valley against another by 0.1 eV, which could change the mobility severalfold. The valleys' places and number are PBEsol's.", "The acoustic phonons (the three lowest branches) cause about 30% of the resistance, as found by a run with them alone.", "The permittivities are PBEsol's, with its gap widened by 0.29 eV, as much as HSE06 widens it between PBEsol's edges. 1/ε∞ − 1/ε₀, together with the polar phonons' energy, sets how strongly those of long wavelength scatter. At shorter wavelengths the scattering keeps more of PBEsol's own screening.", "The Seebeck coefficient and the power factor are from a model with these carriers alone, in which the conductivity is a power of the energy, fitted to the Boltzmann equation's solution. The power factor is the highest within the doping that the model covers, at about 5 × 10¹⁸ per cm³. The model leaves out scattering by dopants, screening by their carriers, and phonon drag. In our tests on 19 samples of seven crystals, within the doping that it covers, it gave 0.3 to 1.4 times the measured Seebeck coefficients, and typically 0.8 times. It gave 1.2 to 6 times four measured power factors. With a third as many wavevectors the power factor is 188% higher, so it isn't converged and is probably too high.", "With PBEsol's own bands (conductivity mass 0.33 mₑ) and electronic permittivity (30.5), the mobility would be about 0.62 times as high. On PBEsol's own bands the main kind of valley holds only 50% of the holes, so the result rests on HSE06's offsets between the valleys. With a third as many wavevectors for the carriers, the mobility is 223% higher, so the value isn't converged. That is for the mean. The coarser mesh gives 2,000 in the basal plane and 380 along c, so the mobility isn't converged in the basal plane. That coarser mesh, or one like it, gave the acoustic phonons' share and the values on PBEsol's own bands, which may be far off, so the share isn't among the values.", "The phonon that bends the layers is hard to interpolate, and its speed wasn't corrected, so the scattering by it may be wrong.", "The remaining notes are on the crystal's structure and ground state.", "Learned potentials relaxed some other structures of this formula and put them higher, and DFT didn't calculate them, so one may still be lower."]}, "run_times": {"this_property": ["ABINIT, PBEsol search for band valleys with its ground state (5 atoms, bands with spin–orbit coupling): 15 min on 32 vCPUs (AMD EPYC).", "ABINIT, PBEsol DFPT electron–phonon coupling with its ground state and iterative Boltzmann mobilities (5 atoms, 4×4×4 q-mesh, k-meshes up to 48×48×48 near the band edge, bands with spin–orbit coupling): 5.1 h on 60 vCPUs (AMD EPYC)."]}}